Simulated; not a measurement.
{"formula": "BeGeN2", "space_group": "Pna2_1", "property": "lattice thermal conductivity", "of": {"temperature_K": 600}, "method": {"name": "the phonons' Boltzmann equation with three-phonon, four-phonon and isotope scattering, and wave-like tunnelling between branches, on forces from r²SCAN", "program": "The DFT code, phono3py 4.13 and FourPhonon 1.3, with our own scripts for the force constants", "known_error": "In our test of r²SCAN near 300 K on 44 crystals that are bonded in three dimensions, it lay typically 13% above single crystals' measured values and 50% above polycrystals', and one in ten was off by a factor of 2."}, "notes": ["The crystal is taken as perfectly ordered, and any mixing of its elements on one kind of site, as in a solid solution, would usually lower the conductivity, and greatly if their masses differ widely.", "The conductivity is a mean over directions, for the perfect lattice as it is at 0 K, whether or not that survives to this temperature.", "The force constants were fitted to the forces in 86 randomly displaced supercells, with Born charges found by perturbation theory with r²SCAN.", "The strongest bonds set the cubic forces' share, which says little of a loosely held atom.", "The carriers' medians are weighted by the heat that each mode carries, and that of the free path needn't be the product of the other two. These medians follow whichever modes still carry the heat, so more scattering can raise them.", "Branches are counted from the lowest at each wavevector.", "The phonons' mesh has 441 wavevectors, and a listed mode's share of the heat is that of all its equivalent wavevectors together. The modes nearest Γ also stand for the longer waves that the mesh misses, so their shares, and those of the lowest frequencies, depend on the mesh.", "Tunnelling between branches is in the conductivity, and is left out of the shares of the heat and of the medians.", "The grains' walls are taken to scatter every phonon. The values by axis within one grain have the bulk crystal's tunnelling.", "An element's sites are numbered in the order in which the structure lists them.", "Wavevectors q are in the reciprocal axes of the conventional cell.", "The remaining notes are on the crystal's structure and ground state.", "The gap in r²SCAN is typically 20 to 30% too narrow, by our tests."], "structure": {"cell": {"a": 5.144, "b": 5.906, "c": 4.838}, "sites": [["Be", "4a", 0.0803, 0.1251, 0], ["Ge", "4a", 0.09, 0.6246, -0.0002], ["N", "4a", 0.0739, 0.1171, 0.366], ["N", "4a", 0.0892, 0.6326, 0.3856]], "relaxed_in": "r²SCAN", "starting_structure": "a calculated one from the Materials Project"}, "values": {"conductivity_W_per_m_K": 24, "conductivity_by_axis_W_per_m_K": {"a": 24, "b": 25, "c": 24}, "isotopically_pure_conductivity_W_per_m_K": 26, "conductivity_in_100_nm_grains_W_per_m_K": 13, "conductivity_by_axis_within_one_100_nm_grain_W_per_m_K": {"a": 13, "b": 13, "c": 14}, "frequency_below_which_heat_is_carried_in_100_nm_grains_cm-1": {"50%": 144, "90%": 317}, "percent_of_heat_by_the_lowest_three_branches_in_100_nm_grains": 70, "lattice_thermal_diffusivity_mm2_per_s": 6.3, "isochoric_heat_capacity_MJ_per_m3_K": 3.86, "heat_carriers": {"median_free_path_nm": 82, "median_speed_km_per_s": 4.8, "median_lifetime_ps": 17, "percent_of_heat_capacity_that_carries_half_the_heat": 0.84}, "frequency_below_which_heat_is_carried_cm-1": {"50%": 116, "90%": 239}, "percent_of_heat_by_frequency_cm-1": {"0 to 50": 9, "50 to 100": 28, "100 to 150": 33, "150 to 200": 15, "200 to 250": 5, "250 to 300": 3, "300 to 350": 0, "350 to 400": 0, "400 to 450": 1, "over 450": 5}, "percent_of_heat_by_branch": {"1": 32, "2": 27, "3": 24, "4": 2, "5": 3, "6": 1, "7 to 48": 12}, "modes_that_carry_the_most_heat": [{"branch": 3, "at": "q = (1/7, 1/7, 1/9)", "equivalent_wavevectors": 8, "frequency_cm-1": 126, "speed_km_per_s": 7.9, "lifetime_ps": 18, "percent_of_heat": 3.4}, {"branch": 3, "at": "q = (0, 1/7, 1/9)", "equivalent_wavevectors": 4, "frequency_cm-1": 97, "speed_km_per_s": 8.3, "lifetime_ps": 28, "percent_of_heat": 3.2}, {"branch": 3, "at": "q = (1/7, 0, 1/9)", "equivalent_wavevectors": 4, "frequency_cm-1": 105, "speed_km_per_s": 8.3, "lifetime_ps": 20, "percent_of_heat": 2.4}, {"branch": 3, "at": "q = (1/7, 1/7, 0)", "equivalent_wavevectors": 4, "frequency_cm-1": 111, "speed_km_per_s": 8.3, "lifetime_ps": 19, "percent_of_heat": 2.4}, {"branch": 2, "at": "q = (0, 0, 1/9)", "equivalent_wavevectors": 2, "frequency_cm-1": 40, "speed_km_per_s": 5.1, "lifetime_ps": 95, "percent_of_heat": 2.2}, {"branch": 3, "at": "q = (1/7, 0, 0)", "equivalent_wavevectors": 2, "frequency_cm-1": 86, "speed_km_per_s": 9.0, "lifetime_ps": 22, "percent_of_heat": 2.0}, {"branch": 1, "at": "q = (1/7, 1/7, 1/9)", "equivalent_wavevectors": 8, "frequency_cm-1": 79, "speed_km_per_s": 5.2, "lifetime_ps": 24, "percent_of_heat": 2.0}, {"branch": 3, "at": "q = (0, 1/7, 0)", "equivalent_wavevectors": 2, "frequency_cm-1": 74, "speed_km_per_s": 8.8, "lifetime_ps": 25, "percent_of_heat": 1.8}], "heat_capacity_weighted_anharmonic_linewidth_percent_of_frequency": 0.72, "cubic_forces_at_classical_thermal_displacements_percent_of_harmonic": 16, "four_phonon_percent_of_heat_carrying_phonons_scattering": 3, "tunnelling_percent_of_conductivity": 1}, "ground_state": {"method": "r²SCAN", "program": "dft", "energy_above_hull_meV_per_atom": 0, "magnetic_order": "none"}, "notes_on_the_results": {"notes": ["The conductivity would be 4% higher without four-phonon scattering, and unchanged in the relaxation-time approximation.", "Our own correction for the longest sound waves, which phono3py's mesh samples poorly, gives 14% of the conductivity.", "By the fitted force constants, the lowest optical mode at Γ is 182 cm⁻¹, moving the atoms mostly along a, with 87% of its kinetic energy on Ge and 13% on N (10% on N1); and the lowest mode of the waves that double the cell, at q = (0, 1/2, 0), is 139 cm⁻¹, moving the atoms mostly along c, with 76% of its kinetic energy on Ge and 18% on N (10% on N2).", "A separate calculation of its harmonic spectrum, by frozen waves, found no imaginary mode at its own wavevectors."]}, "run_times": {"this_property": ["Drawing of randomly displaced supercells: 2 s on 4 vCPUs (Intel Xeon).", "r²SCAN single point, 58 runs: from 7 s (64 atoms, 9 k-points) to 16 s (80 atoms, 12 k-points) on 16 vCPUs (AMD EPYC), summing to 9.6 min.", "r²SCAN single point, 32 runs: from 11 s (48 atoms, 2×2×2 k-mesh) to 43 s (80 atoms, 4 k-points) on 4 vCPUs, summing to 8.7 min.", "r²SCAN DFPT permittivity and Born charges with their ground state (16 atoms, 72 k-points, further k-points of its own for the field's response): 12 s on 16 vCPUs (AMD EPYC).", "phono3py and FourPhonon, phonon Boltzmann transport with three-phonon scattering and randomly sampled four-phonon processes, after a fit of force constants to given forces (16 atoms, 441 three-phonon q-points): 4.1 min on 16 vCPUs (AMD EPYC).", "Together these used 4.3 vCPU-hours."]}}